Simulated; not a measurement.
{"material": "amorphous SiO₂/largely crystalline HfO₂ with an oxide layer of 75% Ta and 25% Ce", "family": "dipole layers between amorphous silica and largely crystalline hafnia", "design": {"dopant": "Ce", "codopant": "Ta", "share": 75}, "added_cations_1e14_per_cm2": {"Ce": 1.81, "Ta": 5.44}, "method": "Learned potentials made this structure. NEP89 quenched the two films, and PET-MAD relaxed them, and then, with every mass set to 25 u, melted the middle of the stack at 5000 K, held it at 3200 K for 4.5 ps, cooled it to 1400 K in 9 ps and then to 100 K, and relaxed it. r²SCAN at 500 eV (PAW, Γ point, dipole correction) then relaxed it for up to 12 steps, towards 0.12 eV/Å. Atoms tagged 0 stayed where the potentials put them, and those tagged 2 moved as one body. The undoped stacks' and crystalline oxides' values were calculated beforehand in the DFT code, with the same PAW files. A threshold shift is the vacuum step of a blank, which is the same stack with a layer of HfO₂, less this stack's.", "check_against_measurements": "This method missed its check: for six elements, differences between mean shifts were 0.32 V off, where 0.25 was allowed and predicting no change gives 0.44. That supports a large change's direction, and not its size. The other quantities are unchecked. No measured shift was compared for Ce.", "limits": "There is no silicon channel, gate metal or fixed charge, and the layer was put at the interface by hand. The potentials have no explicit long-range electrostatics. PET-MAD's energies favour large dipoles more than r²SCAN's do, so it probably exaggerates differences between layers. The slab's free faces can set its gap. The melt's height is fixed by an assumed volume for each oxide, which the added thickness mostly repeats.", "note": "This is one small glass. Its step scatters from glass to glass by 0.6 to 1.2 V, depending on the layer, so only the mean of many is a prediction. A state's shares are as the DFT code divides it among the atoms, and another division would give other shares.", "zero_of_the_shifts": "The blank only adds HfO₂ to HfO₂, which should shift nothing, yet its vacuum step lies 0.26 ± 0.05 V from that of the stack with no layer, for an unknown cause. So the zero of these shifts is unsure by about that much, and those from the blank were mostly more negative than the measured ones.", "threshold_shift_of_all_cells_V": {"mean": -0.377, "standard_error": 0.063, "cells": 125, "mean_from_the_stack_with_no_layer": -0.113}, "r2SCAN": {"vacuum_step_hafnia_less_silica_eV": -1.102, "slab_gap_eV": 1.297, "highest_filled_state_shares": {"Si": 0.0, "O": 0.96, "Hf": 0.04, "Ta": 0.0, "Ce": 0.0}, "lowest_empty_state_shares": {"Si": 0.0, "O": 0.03, "Hf": 0.0, "Ta": 0.0, "Ce": 0.96}, "threshold_shift_V": -1.04, "largest_force_left_eV_per_angstrom": 0.077, "dopants": {"Ce": {"effective_coordination_number": 4.29, "oxygen_bond_angstrom": 2.214, "share_of_its_oxygens_on_Si": 0.45, "share_of_its_oxygens_on_Hf": 0.55}, "Ta": {"effective_coordination_number": 5.18, "oxygen_bond_angstrom": 1.951, "share_of_its_oxygens_on_Si": 0.34, "share_of_its_oxygens_on_Hf": 0.62}}, "Si_O_Si_bridges": 40, "oxygens_on_one_Si": 16, "O_O_bonds": 0}, "structure_from_the_learned_potentials": {"cell_angstrom": [10.5, 10.5, 30.0], "elements": "Si Si O O O Si O Si Si O O Si O O Si O O O O O O Si O O Si Si Si Si O O O Si O O O O Si O Si O O O O O Si O O O Si O O Si O Si O O Si O O O Si O Si O O O O O Si O Si O Hf O Hf O O O O O O O O O Hf Hf Hf Hf O O O O O O O Hf Hf Hf O O O O O Hf Hf O O O O Hf O Hf O O O Hf O Hf Hf O Hf O O Hf O O O O Hf Hf Hf O Hf O O O O O Hf O Hf O O O Ta Ce O O O O O O O Ce O Ta Ta O O O Ta O Ta O O O O O Ta O O", "tags": "110100111011100001001011010000100110001000000011011111000101111100111011111111111121212121222112112221222221222212122122121212212121112121111222111111111111111111111111111", "positions_angstrom": [[9.332, 5.519, 14.738], [5.658, 7.474, 9.665], [6.332, 1.3, 5.378], [2.564, 3.22, 16.198], [5.314, 8.679, 8.586], [4.929, 1.329, 6.232], [4.494, 1.496, 12.26], [8.501, 3.917, 10.745], [1.172, 1.416, 12.169], [9.841, 3.925, 7.105], [7.606, 4.75, 11.825], [8.727, 1.056, 11.925], [1.602, 2.849, 11.491], [1.359, 10.039, 5.625], [8.41, 9.022, 7.572], [3.289, 8.158, 5.805], [5.456, 6.79, 6.601], [10.045, 4.457, 10.93], [3.045, 9.826, 7.818], [9.927, 9.384, 7.143], [4.403, 6.556, 10.175], [8.284, 3.799, 7.567], [2.283, 0.279, 11.881], [10.236, 5.753, 20.024], [10.483, 0.13, 6.27], [9.756, 7.944, 12.924], [7.74, 1.018, 6.152], [6.879, 6.454, 7.296], [4.402, 2.863, 6.312], [0.426, 1.409, 7.14], [4.466, 9.329, 12.501], [3.821, 6.833, 6.584], [3.861, 0.31, 5.542], [6.094, 3.023, 13.456], [3.11, 6.853, 12.672], [8.003, 7.577, 6.967], [0.567, 2.962, 7.531], [3.082, 6.84, 8.062], [0.976, 3.881, 10.408], [7.867, 2.301, 7.139], [8.279, 9.181, 9.164], [9.19, 0.723, 5.399], [6.716, 6.516, 8.915], [3.444, 5.372, 5.958], [4.472, 10.071, 8.591], [1.948, 3.514, 6.957], [8.267, 2.368, 11.135], [4.239, 10.48, 10.127], [2.856, 9.693, 6.188], [0.941, 1.688, 13.758], [8.961, 4.044, 14.166], [3.318, 5.736, 9.25], [6.475, 8.14, 10.897], [1.711, 3.084, 17.623], [8.104, 3.951, 9.159], [0.556, 2.949, 9.15], [3.469, 4.04, 6.907], [7.08, 10.148, 16.298], [7.447, 10.14, 6.934], [8.566, 1.209, 13.53], [4.647, 2.342, 13.614], [1.445, 4.333, 18.55], [3.03, 4.418, 15.115], [8.864, 8.75, 13.981], [3.98, 4.497, 8.412], [5.157, 0.792, 7.766], [2.03, 5.111, 10.044], [7.832, 10.3, 11.454], [3.873, 0.119, 11.693], [7.414, 4.981, 6.871], [7.942, 8.874, 10.727], [9.03, 7.921, 11.471], [8.147, 5.355, 20.669], [0.148, 1.792, 19.902], [9.601, 1.128, 18.29], [4.364, 1.331, 14.868], [0.572, 7.191, 18.107], [4.502, 10.188, 17.345], [1.963, 8.368, 20.912], [2.73, 0.081, 20.393], [4.111, 6.992, 19.354], [7.972, 4.744, 18.73], [2.328, 9.714, 24.613], [5.699, 8.633, 21.018], [2.326, 3.03, 23.088], [1.904, 6.974, 19.57], [5.826, 8.278, 23.093], [0.637, 3.934, 20.415], [4.076, 6.875, 22.607], [2.615, 5.339, 20.582], [9.328, 9.71, 24.618], [7.576, 9.397, 22.801], [2.326, 1.654, 24.56], [0.217, 9.98, 18.886], [5.109, 3.305, 20.595], [4.078, 0.364, 24.185], [7.746, 8.34, 15.586], [9.194, 6.483, 17.978], [2.327, 6.904, 24.563], [0.576, 9.397, 22.798], [0.579, 6.876, 22.606], [9.419, 9.236, 21.064], [0.576, 4.147, 22.795], [5.826, 3.03, 23.088], [7.578, 0.363, 24.186], [2.324, 4.462, 24.614], [7.575, 6.877, 22.607], [2.272, 2.886, 21.039], [4.075, 1.626, 22.604], [7.577, 5.614, 24.186], [0.579, 1.625, 22.602], [9.327, 3.029, 23.087], [4.046, 5.392, 15.894], [5.828, 4.458, 24.617], [6.995, 6.834, 16.993], [4.076, 5.614, 24.188], [7.578, 1.625, 22.603], [7.52, 8.971, 20.253], [0.577, 5.613, 24.185], [9.327, 6.9, 24.56], [0.677, 10.371, 20.778], [4.077, 4.148, 22.8], [7.937, 0.138, 19.134], [9.327, 8.279, 23.092], [6.149, 5.676, 20.915], [4.08, 9.4, 22.796], [9.327, 1.649, 24.556], [2.64, 8.546, 18.245], [2.328, 8.28, 23.09], [3.8, 1.784, 20.342], [0.578, 0.364, 24.184], [0.959, 8.01, 15.461], [4.212, 9.179, 19.568], [9.161, 8.262, 17.022], [5.826, 9.708, 24.622], [10.195, 6.413, 13.614], [9.327, 4.46, 24.615], [5.373, 2.057, 17.377], [6.642, 3.742, 17.46], [6.675, 4.266, 15.633], [0.799, 9.05, 17.118], [5.828, 1.648, 24.555], [7.577, 4.148, 22.798], [5.824, 6.899, 24.563], [6.923, 4.721, 13.658], [9.797, 1.868, 15.052], [2.818, 2.045, 18.323], [0.259, 2.519, 17.197], [5.813, 8.097, 14.95], [7.909, 6.313, 14.501], [9.922, 0.203, 16.482], [9.716, 5.489, 16.28], [10.293, 0.82, 11.549], [4.947, 7.026, 16.975], [5.092, 4.822, 18.379], [3.594, 1.119, 16.589], [6.418, 0.396, 17.851], [9.224, 3.644, 21.046], [7.868, 2.048, 17.537], [3.378, 7.846, 14.896], [4.562, 5.157, 20.186], [5.226, 0.543, 19.648], [1.723, 7.126, 14.018], [0.816, 8.334, 12.776], [5.606, 6.0, 13.262], [6.119, 8.945, 18.568], [2.079, 0.14, 16.387], [1.746, 5.267, 14.632], [4.627, 7.688, 13.458], [3.619, 3.58, 13.865], [8.138, 7.2, 19.676]]}, "structure_after_r2SCAN": {"cell_angstrom": [10.5, 10.5, 30.0], "elements": "Si Si O O O Si O Si Si O O Si O O Si O O O O O O Si O O Si Si Si Si O O O Si O O O O Si O Si O O O O O Si O O O Si O O Si O Si O O Si O O O Si O Si O O O O O Si O Si O Hf O Hf O O O O O O O O O Hf Hf Hf Hf O O O O O O O Hf Hf Hf O O O O O Hf Hf O O O O Hf O Hf O O O Hf O Hf Hf O Hf O O Hf O O O O Hf Hf Hf O Hf O O O O O Hf O Hf O O O Ta Ce O O O O O O O Ce O Ta Ta O O O Ta O Ta O O O O O Ta O O", "tags": "110100111011100001001011010000100110001000000011011111000101111100111011111111111121212121222112112221222221222212122122121212212121112121111222111111111111111111111111111", "positions_angstrom": [[9.535, 5.83, 14.578], [5.675, 7.484, 9.668], [6.332, 1.3, 5.378], [2.765, 3.592, 15.982], [5.314, 8.679, 8.586], [4.929, 1.329, 6.232], [4.589, 1.911, 12.004], [8.56, 4.015, 10.709], [1.216, 1.538, 12.221], [9.841, 3.925, 7.105], [7.684, 4.969, 11.686], [8.79, 1.143, 11.933], [1.608, 2.946, 11.487], [1.359, 10.039, 5.625], [8.41, 9.022, 7.572], [3.289, 8.158, 5.805], [5.456, 6.79, 6.601], [10.088, 4.575, 10.855], [3.045, 9.826, 7.818], [9.927, 9.384, 7.143], [4.441, 6.544, 10.161], [8.284, 3.799, 7.567], [2.433, 0.496, 12.009], [10.522, 6.212, 19.798], [10.483, 0.13, 6.27], [9.946, 8.188, 12.77], [7.74, 1.018, 6.152], [6.879, 6.454, 7.296], [4.402, 2.863, 6.312], [0.426, 1.409, 7.14], [4.77, 9.821, 12.56], [3.821, 6.833, 6.584], [3.861, 0.31, 5.542], [6.256, 3.352, 13.345], [3.356, 7.413, 12.473], [8.003, 7.577, 6.967], [0.567, 2.962, 7.531], [3.082, 6.84, 8.062], [0.993, 3.932, 10.369], [7.867, 2.301, 7.139], [8.279, 9.181, 9.164], [9.19, 0.723, 5.399], [6.716, 6.516, 8.915], [3.444, 5.372, 5.958], [4.472, 10.071, 8.591], [1.948, 3.514, 6.957], [8.372, 2.485, 11.171], [4.233, 10.558, 10.106], [2.856, 9.693, 6.188], [0.927, 1.897, 13.775], [9.144, 4.376, 13.966], [3.344, 5.748, 9.243], [6.47, 8.205, 10.91], [1.931, 3.446, 17.408], [8.104, 3.951, 9.159], [0.556, 2.949, 9.15], [3.469, 4.04, 6.907], [7.395, 10.544, 16.097], [7.447, 10.14, 6.934], [8.566, 1.37, 13.517], [4.783, 2.724, 13.385], [1.646, 4.698, 18.33], [3.278, 4.795, 14.942], [9.141, 9.074, 13.835], [3.98, 4.497, 8.412], [5.157, 0.792, 7.766], [2.048, 5.149, 10.022], [7.881, 10.402, 11.418], [4.006, 0.436, 11.658], [7.414, 4.981, 6.871], [7.944, 8.954, 10.723], [9.059, 8.013, 11.429], [8.398, 5.793, 20.476], [0.413, 2.202, 19.728], [9.864, 1.5, 18.161], [4.505, 1.717, 14.635], [0.938, 7.53, 17.811], [4.796, 10.582, 17.085], [2.242, 8.839, 20.726], [3.001, 0.546, 20.237], [4.358, 7.414, 19.153], [8.24, 5.125, 18.568], [2.597, 10.229, 24.419], [5.962, 9.091, 20.82], [2.595, 3.545, 22.894], [2.161, 7.426, 19.388], [6.094, 8.794, 22.899], [0.917, 4.372, 20.212], [4.345, 7.39, 22.413], [2.855, 5.784, 20.376], [9.596, 10.225, 24.424], [7.845, 9.912, 22.607], [2.594, 2.169, 24.366], [0.498, 10.365, 18.714], [5.396, 3.755, 20.421], [4.347, 0.88, 23.991], [8.032, 8.714, 15.443], [9.547, 6.824, 17.815], [2.595, 7.419, 24.369], [0.845, 9.912, 22.604], [0.848, 7.392, 22.412], [9.676, 9.655, 20.864], [0.845, 4.662, 22.601], [6.095, 3.546, 22.894], [7.846, 0.878, 23.992], [2.593, 4.977, 24.42], [7.844, 7.392, 22.413], [2.558, 3.352, 20.835], [4.344, 2.141, 22.41], [7.846, 6.129, 23.992], [0.848, 2.14, 22.408], [9.596, 3.545, 22.893], [4.351, 5.668, 15.756], [6.097, 4.974, 24.423], [7.259, 7.206, 16.834], [4.345, 6.129, 23.994], [7.847, 2.141, 22.409], [7.788, 9.36, 20.039], [0.846, 6.128, 23.991], [9.596, 7.416, 24.366], [0.963, 10.79, 20.595], [4.346, 4.663, 22.606], [8.176, 0.534, 18.936], [9.596, 8.795, 22.898], [6.408, 6.148, 20.743], [4.348, 9.915, 22.602], [9.595, 2.165, 24.362], [2.901, 9.011, 18.099], [2.596, 8.795, 22.896], [4.081, 2.224, 20.186], [0.846, 0.88, 23.99], [1.232, 8.563, 15.168], [4.465, 9.622, 19.399], [9.458, 8.597, 16.857], [6.095, 10.223, 24.428], [10.449, 6.719, 13.504], [9.596, 4.975, 24.421], [5.631, 2.461, 17.168], [6.896, 4.114, 17.323], [6.972, 4.604, 15.504], [1.067, 9.452, 16.92], [6.096, 2.163, 24.361], [7.846, 4.663, 22.604], [6.093, 7.414, 24.369], [7.1, 5.046, 13.527], [9.747, 2.196, 15.0], [3.065, 2.447, 18.117], [0.479, 2.862, 17.005], [6.091, 8.482, 14.85], [8.139, 6.658, 14.332], [10.147, 0.546, 16.355], [9.944, 5.78, 16.111], [10.364, 0.86, 11.609], [5.22, 7.379, 16.805], [5.37, 5.253, 18.23], [3.831, 1.512, 16.395], [6.674, 0.784, 17.627], [9.51, 4.111, 20.855], [8.15, 2.43, 17.32], [3.666, 8.082, 14.794], [4.824, 5.608, 20.03], [5.464, 0.978, 19.412], [1.962, 7.525, 13.821], [0.977, 8.588, 12.49], [5.792, 6.343, 13.183], [6.37, 9.346, 18.365], [2.326, 0.528, 16.236], [2.03, 5.706, 14.493], [4.903, 8.088, 13.351], [3.787, 3.986, 13.634], [8.418, 7.6, 19.453]]}, "run_times": ["melt and quench of 2 cells with the learned potential PET-MAD, 64 runs (171 atoms): 2,213 to 5,624 s each on 4 vCPUs (AMD EPYC, Intel Xeon).", "r²SCAN relaxation, 128 runs (171 atoms): 453 to 12,162 s each on 16 vCPUs (AMD EPYC, Intel Xeon).", "HSE06 single point, 4 runs (171 atoms): 829 to 1,451 s each on 16 vCPUs (Intel Xeon)."]}